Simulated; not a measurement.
{"formula": "Ca2MnSe3", "space_group": "Pnma", "property": "refractive index and optical absorption", "method": {"name": "r²SCAN by independent particles, moved to HSE06's gap, without excitons, local fields, phonons or spin–orbit coupling", "program": "dft", "known_error": "We have no test on magnets, and in our tests on 54 other crystals with direct gaps over 1.2 eV, it missed the refractive index measured below the gap by 3% on average."}, "notes": ["In a magnet one shift for all transitions is crude, and those within an ion's own shell, which colour many such crystals, are missing. Its magnetic order, with its orbitals, has less symmetry than the given structure, and so adds to any difference between polarisations. Domains, or warmth, would average that part out.", "The onsets share the error of HSE06's gap. In our tests on eight chalcogenides of divalent manganese, HSE06 missed the measured gap by 0.3 eV on average, and was about 1 eV too narrow in the one oxide.", "The remaining notes are on the crystal's structure and ground state.", "r²SCAN can choose the wrong magnetic order, or give one to a crystal that really has none."], "caution": "Some of these results are doubtful; see the notes after them.", "structure": {"cell": {"a": 8.672, "b": 4.083, "c": 16.759}, "sites": [["Ca", "4c", 0.0956, 0.25, 0.2198], ["Ca", "4c", 0.2145, 0.25, 0.9537], ["Mn", "4c", 0.1049, 0.25, 0.6263], ["Se", "4c", 0.0505, 0.25, 0.4022], ["Se", "4c", 0.1642, 0.25, 0.773], ["Se", "4c", 0.3715, 0.25, 0.5716]], "relaxed_in": "r²SCAN", "starting_structure": "a guess, made by putting other elements into another crystal's structure, and relaxing or resizing it with learned potentials"}, "values": {"refractive_index_at_long_wavelengths": 2.39, "electronic_permittivity": 5.69, "refractive_index_at_589_nm": 2.54, "refractive_index_at_589_nm_by_polarisation": {"along a": 2.55, "along b": 2.53, "along c": 2.54}, "birefringence_at_long_wavelengths": 0.017, "birefringence_at_589_nm": 0.016, "abbe_number": null, "onset_of_direct_absorption_at_1_per_μm_eV": 3.09, "onset_above_band_gap_eV": 0.36, "onset_of_direct_absorption_at_10_per_μm_eV": 3.47, "direct_absorption_at_589_nm_per_μm": 0, "efficiency_of_an_ideal_solar_cell_0.5_μm_thick_by_direct_absorption_percent": 3.4}, "ground_state": {"method": "r²SCAN", "program": "dft", "energy_above_hull_meV_per_atom": 96, "magnetic_order": "antiferromagnetic"}, "notes_on_the_results": {"notes": ["Every transition is moved up by 0.71 eV, which makes the least direct gap 2.72 eV, as in HSE06. That is also its band gap.", "The transition across r²SCAN's least direct gap is forbidden or nearly so: its Kane energy 2|p|²/m is under 0.01 eV. The first transition at that point whose mean Kane energy is 1 eV or more lies 0.88 eV higher.", "Direct absorption that is under 1 per μm, but can still matter in a thick piece, begins at the least direct gap of 2.72 eV.", "The polarisations' onsets lie close together: their spread, from where one reaches 1 per μm to where all do, is 0.07 eV.", "Up to 10 eV, the mean ε₂, smoothed by 0.1 eV, has peaks of 6.4 at 4.5 eV and 7.9 at 6.7 eV.", "The mean index rises by 0.1372 from 656 to 486 nm, for an Abbe number of 11.2, which doesn't count, since the crystal absorbs at or near those wavelengths.", "Sunlight (AM1.5G) offers 3.8 mA/cm² above the band gap of 2.72 eV, of which a film 500 nm thick on a mirror, with no reflection at its front, absorbs 1.5. With only the radiative loss of a perfect absorber with that gap, a film's efficiency would be 3.4%.", "The order of its spins splits polarisations that the given structure makes alike, so the spread of the onsets is unsure, and the birefringence may owe something to that order.", "The remaining notes are on the crystal's structure and ground state.", "Without a U, the gap in r²SCAN of a compound with moments on an open d shell can be several times too narrow."]}, "run_times": {"this_property": ["HSE06 single point with band energies (48 atoms, 4 k-points, bands at 2 k-points, spin-polarised): 77 s on 32 vCPUs (Intel Xeon).", "r²SCAN single point with independent-particle optics (48 atoms, 48 k-points, 24-point k-mesh for the optics, 667 bands, k·p interpolation between the k-points, spin-polarised): 7.2 min on 16 vCPUs (AMD EPYC).", "r²SCAN single point with independent-particle optics (48 atoms, 48 k-points, 1 k-point for the optics, 202 empty bands, spin-polarised): 5.0 min on 16 vCPUs (Intel Xeon).", "Together these used 3.9 vCPU-hours."]}}